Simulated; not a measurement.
{"material": "amorphous B₀.₆Ge₀.₄O₁.₇ on GaN", "family": "amorphous insulators on GaN and silicon carbide", "design": {"channel": "GaN", "host": "B", "guest": "Ge", "share": 0.4, "nitrogen": 0}, "what": "one cell of amorphous B₀.₆Ge₀.₄O₁.₇", "formula": "B28Ge19O80", "method": "Quenched from the melt with the learned potential PET-MAD, which also gave the vibrations, and relaxed with its cell in r²SCAN (our DFT code). The gap with vibrations is from one snapshot, so its difference from the gap at rest is noisy. A gap is at Γ. It passes over one filled level for every 20 anions, and up to as many empty ones that are spread over fewer than ten atoms. The optical permittivity is from r²SCAN in VASP.", "check_against_measurements": {"summary": "Barriers for holes were compared with 18 photoemission values from three groups, mostly of simple oxides on GaN. A change of insulator within one group's values was 0.63 eV off, against 1.03 eV for predicting no change, but among the metal oxides alone it was hardly better than predicting no change. Barriers for electrons failed the same check (1.6 eV off, no better than no change), and oxynitrides, the interface's own dipole and the other properties are unchecked.", "properties": {"barrier for holes": {"bar": "missed, with an error in a change of 0.63 eV, where 0.5 was allowed and predicting no change gives 1.03", "least_change_taken_as_resolved": "0.65 eV"}}, "failed": {"barrier for electrons": "an error in a change of 1.63 eV, against a bar of 0.50 and 1.60 for predicting no change"}}, "known_limit": "Against 12 measured cases on GaN and SiC, ten of this method's conduction edges were within about 0.8 eV, as often high as low. MgO's was about 3 eV too low, and that of an oxide of Al and Ti 1.5 eV too high. So a change in the barrier for electrons between insulators was no better than predicting none.", "caveats": ["By our own rule, a cell is partly crystallised if its cations' strongest Bragg peak is over half a perfect crystal's. Glassy ones have 0.15 to 0.4 of it, and some lie between.", "The hybrid's gaps of these glasses can miss those of real films by about 2 eV either way. Silica's is 9.9 eV against a measured 8.9 (Afanas'ev and Stesmans, 2000), and MgO's barriers on GaN are 2.3 eV for holes and 0.1 for electrons, against a measured 1.2 and 2.8 (Supardan and colleagues, 2019)."], "quench_ps": 15.0, "partly_crystallised": false, "density_g_cm3": 2.56, "optical_permittivity_zz": 2.307, "gap_ev": {"r2scan": 4.799, "hse06": 6.05, "dielectric_dependent_pbe0": 8.817, "dielectric_dependent_pbe0_with_vibrations": 8.347}, "cations": {"B": {"anions_around": 3.071, "median_bond_angstrom": 1.37}, "Ge": {"anions_around": 4.105, "median_bond_angstrom": 1.748}}, "largest_force_left_ev_angstrom": 0.027, "structure_from_learned_potential": {"lattice_angstrom": [[12.459, 0.0, 0.0], [0.0, 12.459, 0.0], [0.0, 0.0, 12.459]], "sites_fractional": [["O", 0.3977, 0.1053, 0.5841], ["O", 0.942, 0.4279, 0.8466], ["O", 0.1636, 0.568, 0.2858], ["O", 0.1347, 0.9529, 0.6662], ["O", 0.8618, 0.7208, 0.579], ["O", 0.7741, 0.8886, 0.5374], ["O", 0.6569, 0.0633, 0.8263], ["Ge", 0.6665, 0.1196, 0.5422], ["O", 0.3655, 0.7273, 0.1538], ["O", 0.1601, 0.6311, 0.4991], ["O", 0.6702, 0.6078, 0.6423], ["O", 0.3303, 0.4269, 0.7853], ["O", 0.1681, 0.6199, 0.6858], ["O", 0.1148, 0.3582, 0.8213], ["B", 0.8402, 0.8038, 0.5129], ["O", 0.5438, 0.4648, 0.0617], ["Ge", 0.093, 0.9094, 0.3482], ["B", 0.8764, 0.8941, 0.3448], ["O", 0.9451, 0.2603, 0.4627], ["Ge", 0.806, 0.5955, 0.6088], ["O", 0.8082, 0.9123, 0.9185], ["Ge", 0.203, 0.6696, 0.3717], ["Ge", 0.3302, 0.2283, 0.5784], ["B", 0.356, 0.1806, 0.1919], ["Ge", 0.1606, 0.4292, 0.2877], ["Ge", 0.4127, 0.7692, 0.2797], ["B", 0.0723, 0.8872, 0.7273], ["O", 0.7414, 0.6296, 0.364], ["O", 0.9787, 0.9245, 0.7696], ["B", 0.7666, 0.9616, 0.0103], ["B", 0.0378, 0.4019, 0.1021], ["B", 0.7669, 0.124, 0.1126], ["O", 0.7153, 0.178, 0.0223], ["O", 0.2437, 0.2395, 0.6871], ["Ge", 0.605, 0.6236, 0.3322], ["Ge", 0.3921, 0.7934, 0.657], ["B", 0.535, 0.3031, 0.6299], ["O", 0.5057, 0.7556, 0.5823], ["O", 0.3957, 0.7525, 0.7918], ["O", 0.835, 0.1565, 0.345], ["Ge", 0.4631, 0.4618, 0.7583], ["O", 0.277, 0.7481, 0.5906], ["B", 0.8629, 0.1912, 0.453], ["O", 0.2614, 0.2518, 0.4603], ["Ge", 0.9266, 0.8402, 0.8705], ["O", 0.5201, 0.5144, 0.877], ["B", 0.9035, 0.6421, 0.0789], ["O", 0.3418, 0.6917, 0.3735], ["O", 0.5453, 0.5693, 0.4481], ["O", 0.8184, 0.02, 0.0807], ["Ge", 0.0923, 0.7053, 0.9842], ["B", 0.0029, 0.2978, 0.3753], ["O", 0.506, 0.7307, 0.9454], ["B", 0.1585, 0.956, 0.5601], ["B", 0.8738, 0.5084, 0.8161], ["O", 0.2532, 0.8791, 0.1089], ["O", 0.3443, 0.1927, 0.3005], ["O", 0.0822, 0.9251, 0.4873], ["O", 0.8906, 0.8108, 0.4149], ["Ge", 0.6688, 0.92, 0.8371], ["O", 0.6505, 0.0065, 0.6195], ["O", 0.6195, 0.6416, 0.0671], ["B", 0.2802, 0.7725, 0.1], ["B", 0.4823, 0.7842, 0.8535], ["O", 0.8753, 0.529, 0.7071], ["O", 0.9454, 0.4267, 0.1564], ["O", 0.3917, 0.9319, 0.6481], ["O", 0.8551, 0.594, 0.1655], ["B", 0.7204, 0.9214, 0.6269], ["B", 0.5195, 0.4414, 0.9591], ["O", 0.5817, 0.538, 0.2252], ["O", 0.1088, 0.6325, 0.8642], ["O", 0.7361, 0.8729, 0.7224], ["O", 0.8099, 0.5579, 0.8892], ["O", 0.9877, 0.2475, 0.2778], ["Ge", 0.5469, 0.621, 0.5786], ["O", 0.4494, 0.5583, 0.6573], ["O", 0.0719, 0.3797, 0.3867], ["B", 0.8852, 0.4997, 0.2105], ["O", 0.1333, 0.3929, 0.1564], ["Ge", 0.62, 0.1025, 0.9565], ["O", 0.4911, 0.3379, 0.9332], ["O", 0.854, 0.1886, 0.1554], ["Ge", 0.246, 0.3166, 0.8056], ["O", 0.4374, 0.3186, 0.5807], ["O", 0.2912, 0.2359, 0.913], ["O", 0.8683, 0.725, 0.8244], ["Ge", 0.7194, 0.0584, 0.3133], ["O", 0.2856, 0.3734, 0.3156], ["B", 0.204, 0.6661, 0.5932], ["O", 0.8243, 0.5152, 0.4936], ["O", 0.8454, 0.7044, 0.013], ["B", 0.5813, 0.5525, 0.1158], ["O", 0.0439, 0.3747, 0.9974], ["O", 0.7752, 0.9322, 0.3226], ["B", 0.3467, 0.0086, 0.5867], ["O", 0.2547, 0.9952, 0.5265], ["O", 0.3378, 0.0818, 0.1474], ["O", 0.5594, 0.3664, 0.7154], ["O", 0.386, 0.2619, 0.1252], ["O", 0.8053, 0.1524, 0.5346], ["O", 0.6901, 0.7163, 0.9028], ["O", 0.1752, 0.0032, 0.2847], ["O", 0.3877, 0.9072, 0.2928], ["O", 0.6106, 0.2325, 0.5953], ["B", 0.8949, 0.1982, 0.2513], ["B", 0.8019, 0.6722, 0.9071], ["O", 0.851, 0.4758, 0.3132], ["B", 0.6072, 0.6931, 0.9699], ["B", 0.1279, 0.6795, 0.7677], ["O", 0.0136, 0.6278, 0.0701], ["B", 0.8052, 0.5417, 0.3895], ["O", 0.1072, 0.7863, 0.7509], ["O", 0.6536, 0.9593, 0.998], ["O", 0.9645, 0.9385, 0.2972], ["Ge", 0.2896, 0.9679, 0.2114], ["O", 0.6258, 0.0919, 0.4099], ["O", 0.4834, 0.1206, 0.9698], ["O", 0.0315, 0.8315, 0.9646], ["O", 0.6803, 0.1036, 0.1914], ["Ge", 0.409, 0.239, 0.9882], ["B", 0.0337, 0.3901, 0.8897], ["O", 0.5388, 0.8711, 0.8184], ["O", 0.5491, 0.7498, 0.3028], ["B", 0.2991, 0.2739, 0.3594], ["O", 0.2218, 0.7072, 0.0355], ["O", 0.14, 0.7819, 0.3146]]}, "structure_after_r2scan": {"lattice_angstrom": [[11.92, 0.288, 0.204], [0.288, 12.777, 0.076], [0.204, 0.076, 12.627]], "sites_fractional": [["O", 0.4057, 0.1009, 0.5768], ["O", 0.9395, 0.4733, 0.8754], ["O", 0.1566, 0.5665, 0.2975], ["O", 0.1356, 0.9592, 0.6662], ["O", 0.8558, 0.7065, 0.5788], ["O", 0.8014, 0.8877, 0.5574], ["O", 0.6569, 0.04, 0.8386], ["Ge", 0.677, 0.1137, 0.5568], ["O", 0.385, 0.7307, 0.1583], ["O", 0.1523, 0.6415, 0.5038], ["O", 0.6755, 0.57, 0.6201], ["O", 0.3159, 0.4274, 0.7721], ["O", 0.1614, 0.644, 0.6876], ["O", 0.0939, 0.3686, 0.7998], ["B", 0.8434, 0.7939, 0.5183], ["O", 0.5263, 0.4791, 0.0552], ["Ge", 0.0896, 0.9059, 0.3558], ["B", 0.8625, 0.8919, 0.3577], ["O", 0.9514, 0.2488, 0.447], ["Ge", 0.8197, 0.5767, 0.5947], ["O", 0.8081, 0.9113, 0.9416], ["Ge", 0.1987, 0.6679, 0.3744], ["Ge", 0.3411, 0.2263, 0.5756], ["B", 0.3482, 0.1741, 0.1899], ["Ge", 0.1666, 0.4321, 0.2804], ["Ge", 0.4198, 0.7665, 0.2859], ["B", 0.083, 0.902, 0.742], ["O", 0.7479, 0.6093, 0.3677], ["O", 0.9885, 0.9422, 0.7942], ["B", 0.7534, 0.9586, 0.0289], ["B", 0.052, 0.4119, 0.0881], ["B", 0.745, 0.1213, 0.1216], ["O", 0.6878, 0.1676, 0.0316], ["O", 0.2466, 0.2379, 0.683], ["Ge", 0.6107, 0.6109, 0.3247], ["Ge", 0.3972, 0.7921, 0.6391], ["B", 0.548, 0.2952, 0.6439], ["O", 0.5149, 0.737, 0.57], ["O", 0.3896, 0.7556, 0.7736], ["O", 0.832, 0.1528, 0.3406], ["Ge", 0.4547, 0.4609, 0.7537], ["O", 0.2734, 0.7589, 0.5797], ["B", 0.8699, 0.1799, 0.4443], ["O", 0.2772, 0.265, 0.4604], ["Ge", 0.9385, 0.8555, 0.8914], ["O", 0.5006, 0.5167, 0.8705], ["B", 0.9048, 0.6331, 0.0777], ["O", 0.3435, 0.6848, 0.3713], ["O", 0.5408, 0.5541, 0.4349], ["O", 0.802, 0.0171, 0.0977], ["Ge", 0.1051, 0.7081, 0.994], ["B", 0.0016, 0.2913, 0.3565], ["O", 0.4876, 0.7308, 0.9332], ["B", 0.16, 0.9566, 0.5604], ["B", 0.872, 0.5281, 0.8059], ["O", 0.26, 0.8782, 0.116], ["O", 0.3377, 0.1898, 0.2973], ["O", 0.0845, 0.9167, 0.4941], ["O", 0.8783, 0.7991, 0.4133], ["Ge", 0.6629, 0.8975, 0.8525], ["O", 0.6629, 0.0032, 0.6326], ["O", 0.6129, 0.6459, 0.0518], ["B", 0.2928, 0.7741, 0.1083], ["B", 0.4671, 0.7889, 0.8429], ["O", 0.8892, 0.5152, 0.6985], ["O", 0.9464, 0.4243, 0.1327], ["O", 0.411, 0.925, 0.6197], ["O", 0.8575, 0.5888, 0.1679], ["B", 0.7351, 0.9174, 0.6434], ["B", 0.4986, 0.4505, 0.9568], ["O", 0.5884, 0.5424, 0.2106], ["O", 0.1337, 0.6475, 0.8717], ["O", 0.7399, 0.8633, 0.7353], ["O", 0.7882, 0.5931, 0.8479], ["O", 0.9774, 0.25, 0.2598], ["Ge", 0.5472, 0.6015, 0.5642], ["O", 0.4439, 0.5497, 0.6475], ["O", 0.074, 0.3674, 0.3672], ["B", 0.8884, 0.4907, 0.2006], ["O", 0.1465, 0.4123, 0.1472], ["Ge", 0.6057, 0.0893, 0.9591], ["O", 0.4683, 0.3499, 0.9393], ["O", 0.8343, 0.1878, 0.153], ["Ge", 0.2331, 0.3202, 0.7937], ["O", 0.4546, 0.3063, 0.5835], ["O", 0.2707, 0.2471, 0.9071], ["O", 0.8917, 0.7426, 0.8385], ["Ge", 0.7073, 0.0642, 0.3256], ["O", 0.2967, 0.3745, 0.3093], ["B", 0.1978, 0.6814, 0.5918], ["O", 0.8616, 0.5041, 0.4812], ["O", 0.8368, 0.6826, 0.0102], ["B", 0.5741, 0.5599, 0.1036], ["O", 0.0736, 0.3894, 0.9841], ["O", 0.7565, 0.9355, 0.3434], ["B", 0.3554, 0.0073, 0.5738], ["O", 0.2557, 0.0, 0.5226], ["O", 0.3424, 0.0742, 0.1526], ["O", 0.5597, 0.3634, 0.7242], ["O", 0.3632, 0.2543, 0.1196], ["O", 0.8213, 0.1355, 0.5291], ["O", 0.6843, 0.7532, 0.9091], ["O", 0.1699, 0.9984, 0.29], ["O", 0.3895, 0.901, 0.3013], ["O", 0.6338, 0.2228, 0.6275], ["B", 0.8832, 0.198, 0.2431], ["B", 0.8105, 0.6862, 0.9009], ["O", 0.8592, 0.4588, 0.3021], ["B", 0.5944, 0.7075, 0.9649], ["B", 0.1416, 0.6997, 0.7777], ["O", 0.0209, 0.6264, 0.0702], ["B", 0.822, 0.5252, 0.3831], ["O", 0.1274, 0.8069, 0.7745], ["O", 0.6364, 0.9543, 0.0165], ["O", 0.9534, 0.9407, 0.3158], ["Ge", 0.2926, 0.9641, 0.2165], ["O", 0.6194, 0.1048, 0.4308], ["O", 0.466, 0.1293, 0.951], ["O", 0.0367, 0.8334, 0.9899], ["O", 0.6584, 0.1074, 0.2079], ["Ge", 0.3902, 0.2458, 0.983], ["B", 0.0346, 0.4111, 0.8853], ["O", 0.5216, 0.8774, 0.8207], ["O", 0.5614, 0.7413, 0.3085], ["B", 0.3063, 0.2769, 0.3556], ["O", 0.235, 0.7073, 0.0506], ["O", 0.1365, 0.7806, 0.3155]]}, "run_times": ["r²SCAN and HSE06 on the channel's crystal in our DFT code (4 atoms): 11 s on 16 vCPUs (Intel Xeon).", "melt, quench and vibrations of the glass with PET-MAD, 6 runs (127 atoms): 1,217 to 2,558 s each on 4 vCPUs (AMD EPYC, Intel Xeon).", "r²SCAN relaxation of the glass in our DFT code, 6 runs (127 atoms): 387 to 857 s each on 16 vCPUs (Intel Xeon).", "levels of the glass in our DFT code, once with HSE06 and twice with dielectric-dependent PBE0, 6 runs (127 atoms): 443 to 646 s each on 16 vCPUs (Intel Xeon).", "melt and quench of the insulator on the channel with PET-MAD, 10 runs (304 atoms): 1,016 to 1,918 s each on 16 vCPUs (AMD EPYC).", "r²SCAN relaxation of the stack in our DFT code, 10 runs (394 atoms): 383 to 2,064 s each on 16 vCPUs (Intel Xeon)."]}